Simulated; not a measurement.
{"formula": "GdN", "space_group": "Fm-3m", "property": "magnetic moments under pressure", "method": {"name": "r²SCAN, from cells of slightly less and more volume with the shape and atoms relaxed, at 0 K", "program": "dft", "known_error": "In our tests of r²SCAN on three strongly magnetic metals, the net moment's fall with pressure was within 12% of the measured one in two of them, but three times too small in YFe₂, and in 29 crystals whose d ln m/d ln V was 1 or more, another meta-GGA found no magnetic order in half, and typically differed by a factor of two in the rest."}, "notes": ["The remaining notes are on the crystal's structure and ground state.", "r²SCAN can choose the wrong magnetic order in a metal."], "caution": "The crystal's structure or ground state is in some doubt; see the notes after the results.", "values": {"log_moment_slope_with_log_volume": -0.02, "hydrostatic_bulk_modulus_GPa": 159}, "structure": {"cell": {"a": 4.974}, "sites": [["Gd", "4a", 0, 0, 0], ["N", "4b", 0.5, 0.5, 0.5]], "relaxed_in": "r²SCAN", "starting_structure": "a measured one from the Crystallography Open Database"}, "ground_state": {"method": "r²SCAN", "program": "dft", "energy_above_hull_meV_per_atom": 0, "magnetic_order": "ferromagnetic"}, "notes_on_the_results": {"notes": ["With 2% less and more volume (steps of 0.02 in ln V), and the shape and atoms relaxed, in the same magnetic order, the pressure changes by +3.30 and −3.04 GPa, which is a bulk modulus of 159 GPa.", "The integral of the spin density's size, which is 3.64 μB per atom, changes by +0.04% when squeezed and by −0.04% when stretched, so d ln m/d ln V is −0.02. The net moment doesn't change.", "The remaining notes are on the crystal's structure and ground state.", "The gap depends on the magnetic order: on the k-points of the final runs in r²SCAN, an order with opposed spins at +10.4 meV per Gd has a gap of about 0.4 eV, where the given order has none.", "The ground state's bands, in r²SCAN, touch or overlap only slightly, and that functional can close a real gap."]}, "run_times": {"this_property": ["r²SCAN relaxation in a fixed cell, 3 runs (2 atoms, 19×19×19 k-mesh, spin-polarised, 1 step): 13 s each on 4 vCPUs (AMD EPYC), summing to 39 s."]}}